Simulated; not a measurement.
{"material": "amorphous Sn₆₄Ga₃₆ oxide", "nominal_atomic_percent": {"Ga": 12.77, "O": 64.54, "Sn": 22.7}, "how_its_cells_were_made": "The learned potential PET-MAD-S 1.6 cooled 6 melts of about 100 atoms (starting temperature 3100 to 3600 K) at 69 to 79 K/ps, with its pressure corrected to DFT's, to 45% of their starting temperature, and then to 300 K in a few ps. VASP, in r²SCAN+rVV10 without spin, then relaxed each glass's atoms and volume at 0 K. Springs kept the hot anions from pairing. So fast a quench leaves more disorder than a real glass has, and the composition may really crystallise or unmix.", "cell": "Number 5 of 6. One cell's values scatter about the glass's.", "atoms_in_the_cell": {"Ga": 14, "O": 67, "Sn": 23}, "structure": {"method": "A learned potential's quench, last relaxed in r²SCAN+rVV10 by our DFT code.", "cubic_cell_side_angstrom": 10.842, "positions_angstrom": {"Ga": [[2.08, 8.46, 5.41], [2.91, 7.33, 8.33], [10.83, 3.88, 1.35], [3.85, 6.71, 3.65], [5.46, 8.56, 9.54], [1.19, 2.2, 7.52], [8.03, 10.53, 6.78], [2.74, 3.89, 3.0], [2.58, 10.09, 1.86], [10.51, 0.49, 1.31], [5.34, 2.88, 3.05], [8.19, 8.16, 4.95], [1.41, 6.85, 1.81], [7.66, 6.53, 8.87]], "O": [[0.98, 7.03, 8.83], [9.04, 0.61, 5.45], [4.81, 8.15, 2.87], [9.7, 8.64, 3.99], [5.15, 10.35, 9.09], [0.86, 10.62, 10.8], [6.38, 5.71, 7.79], [4.73, 8.05, 7.93], [6.43, 4.32, 2.26], [10.18, 4.15, 9.47], [2.31, 8.42, 1.15], [4.02, 3.41, 1.69], [2.24, 8.83, 7.23], [9.28, 0.68, 2.78], [8.76, 3.44, 4.28], [8.25, 8.54, 0.75], [2.97, 8.94, 9.53], [1.69, 4.03, 7.79], [2.45, 0.96, 8.42], [6.21, 3.53, 4.68], [0.94, 5.28, 0.6], [1.77, 7.35, 3.77], [7.29, 8.41, 8.99], [3.62, 10.49, 3.36], [10.53, 6.2, 2.58], [3.92, 8.07, 5.16], [8.28, 0.36, 8.47], [3.33, 6.22, 6.85], [7.58, 2.77, 7.06], [5.64, 6.09, 4.57], [6.48, 8.37, 5.62], [10.26, 9.14, 9.14], [4.7, 3.81, 6.84], [3.63, 2.38, 3.82], [3.32, 0.61, 0.56], [0.63, 1.48, 4.19], [0.5, 7.56, 6.04], [0.9, 3.81, 2.99], [0.82, 10.39, 2.48], [6.2, 10.24, 0.67], [9.06, 4.38, 1.43], [7.67, 3.25, 9.48], [0.4, 2.14, 0.89], [6.44, 1.38, 3.38], [2.42, 3.43, 10.3], [8.9, 8.91, 6.59], [0.57, 4.93, 5.4], [3.11, 5.85, 1.97], [6.57, 2.0, 0.84], [3.96, 10.74, 5.94], [3.24, 5.01, 4.39], [8.66, 6.31, 4.94], [6.94, 9.6, 3.19], [6.53, 0.21, 5.81], [5.38, 7.49, 0.13], [10.37, 2.61, 6.68], [5.58, 4.52, 10.25], [3.02, 5.94, 9.67], [2.2, 2.42, 5.97], [7.89, 5.93, 10.6], [8.87, 0.36, 0.36], [9.17, 6.29, 7.94], [10.79, 7.66, 0.63], [1.34, 10.15, 5.16], [0.12, 1.65, 8.96], [4.94, 2.14, 9.08], [7.59, 6.74, 2.53]], "Sn": [[1.76, 1.54, 10.3], [8.5, 9.77, 9.9], [10.7, 3.21, 4.76], [10.43, 10.55, 4.19], [5.18, 0.94, 10.57], [3.81, 4.81, 0.25], [6.0, 3.6, 8.26], [2.61, 0.89, 4.69], [5.24, 9.64, 4.52], [7.46, 0.42, 1.95], [3.53, 10.21, 7.87], [6.38, 8.22, 1.67], [10.28, 7.81, 7.65], [2.93, 4.35, 6.25], [10.72, 6.57, 4.48], [7.43, 1.99, 5.15], [7.29, 4.02, 0.45], [5.28, 6.8, 6.41], [9.13, 6.67, 1.18], [7.31, 5.1, 3.91], [9.26, 2.67, 8.4], [1.14, 8.72, 10.3], [1.13, 4.97, 9.45]]}}, "density": {"method": "The volume that VASP's r²SCAN+rVV10 gave after the learned potential's quench.", "known_error": "It was 4% from the measured density (root mean square) in 45 oxide glasses and dense films.", "g_per_cm3": 6.23}, "thermal_conductivity": {"method": "Calculated by the harmonic theory of Allen and Feldman, in r²SCAN+rVV10 without spin, by our plane-wave PAW DFT code. That relaxed the cell's atoms again at its volume, to 0.003 eV/Å, and found its force constants by perturbation theory, at 500 eV and Γ. They were interpolated to 4×4×4 wavevectors, with the long-ranged forces of the Born charges. A mode's diffusivity sums its couplings to the others by the heat flux, and we gave that sum's delta function a Gaussian's standard deviation of 1.1 meV, which is four spacings of the lower half of the modes. The modes have Bose–Einstein statistics, and the structure is frozen at every temperature. Anharmonicity, the long free paths of sound waves, any electrons' heat and a film's interfaces are left out.", "known_error": "It usually reads low, and it failed its check on films. For about 55 bulk oxide glasses at room temperature, it gave a median 0.8 of the measured value, and 0.65 to 1.1 for eight in ten. About a quarter of those were measured as diffusivities, which we multiplied by our own heat capacities. For 19 oxide and nitride films the median was 0.8 too, but that range was 0.5 to 1.6, and it predicted the changes between one laboratory's films no better than assuming none. In–Zn and In–Ga–Zn oxides read 0.45 to 0.75, and no oxide of Hf or Zr could be checked. Other temperatures are nearly unchecked, and the cold values can be much lower still, as Si₃N₄'s was at 100 K.", "at_300_k_w_per_m_k": 0.903, "along_x_y_and_z_at_300_k_w_per_m_k": [0.894, 0.866, 0.948], "by_temperature_w_per_m_k": {"100 K": 0.479, "150 K": 0.647, "200 K": 0.764, "250 K": 0.845, "300 K": 0.903, "400 K": 0.974, "500 K": 1.01, "600 K": 1.04}}, "dielectric_response": {"method": "Perturbation theory in r²SCAN+rVV10 by our DFT code, on a shifted 2×2×2 mesh, with the ions' part from the harmonic modes at Γ. One soft mode can dominate that part in a cell.", "known_error": "These weren't themselves checked against measurements. In 356 oxide cells both constants were a median 2% above those of a method in VASP, whose static constant erred by about 25% against measured oxides. That one was 1.6 to 1.8 times too high for five of nine films with much La or Zr, and only 0.4 to 0.6 of the four highest measured constants, those of Nb₂O₅, SrTa₂O₆, LaLuO₃ and a bismuth borate.", "electronic_dielectric_constant": 4.18, "static_dielectric_constant": 16.6, "mean_born_charges_e": {"Ga": 3.07, "O": -2.06, "Sn": 4.14}}, "run_times": ["r²SCAN+rVV10 relaxation, perturbation theory with a field and Allen–Feldman sums in our DFT code (104 atoms): 671 s on 16 vCPUs (AMD EPYC)."]}